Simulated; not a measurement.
{"formula": "Sc3CrRu4", "space_group": "P4/mmm", "property": "electric field gradients and quadrupole couplings", "method": {"name": "r²SCAN", "program": "dft", "known_error": "In our tests on 74 crystals, none a known magnet or with a U, 83 quadrupole couplings lay typically 10% from the measured ones, but small ones can be far off, and in four salts with nearly degenerate d orbitals Fe's Mössbauer splittings were mostly 1.6 to 3 times too large."}, "notes": ["The gradients are those of the magnetic state, whose order, uneven filling of the orbitals or slight distortion can give a site a gradient or an asymmetry that the structure's symmetry forbids. An NQR line leaves out the hyperfine field of that order, which would split it.", "The remaining notes are on the crystal's structure and ground state.", "r²SCAN puts the magnetic metals Cr, Fe and Co too low in energy beside many of their compounds, so one that has been made can seem unstable, most of all where that element is among its competing phases.", "r²SCAN can give a metal moments that are too large, or that the real one lacks, and can choose the wrong order."], "caution": "Some of these results are doubtful; see the notes after them.", "structure": {"cell": {"a": 3.13, "c": 12.621}, "sites": [["Sc", "1a", 0, 0, 0], ["Sc", "2g", 0, 0, 0.2546], ["Cr", "1b", 0, 0, 0.5], ["Ru", "2h", 0.5, 0.5, 0.1292], ["Ru", "2h", 0.5, 0.5, 0.3881]], "relaxed_in": "r²SCAN", "starting_structure": "a calculated one from the Alexandria database"}, "values": {"sites": null}, "ground_state": {"method": "r²SCAN", "program": "dft", "energy_above_hull_meV_per_atom": 46, "magnetic_order": "antiferromagnetic"}, "notes_on_the_results": {"notes": ["The gradients are for atoms at rest. Vzz is the tensor's principal value of largest size, in 10²¹ V/m², and η its asymmetry. C_Q is the size of eQVzz/h, for ⁴⁵Sc, which has spin 7/2 and Q = −220 mb (Stone, IAEA, INDC(NDS)-0833, 2021). A site's number counts its element's sites in the structure's order. None is given as a value, since a gradient at Sc didn't settle.", "The gradient at Sc1 didn't settle, since its Vzz of about +0.14 changes by 0.05 on a coarser mesh of k-points.", "At Sc2, Vzz = −0.148 at right angles to c and η = 0.02, so ⁴⁵Sc has C_Q = 0.790 MHz and its highest NQR line at 0.169 MHz. A coarser mesh of k-points changes it by 5%.", "Vzz at other sites: Cr −1.16, Ru1 +1.33, Ru2 −2.79.", "At another element's site that isn't called unsure, a coarser mesh of k-points may change the gradient by up to a quarter, or by 0.04 × 10²¹ V/m² where it is small."]}, "run_times": {"this_property": ["r²SCAN single point with electric field gradients, 2 runs (16 atoms, spin-polarised): 36 s (360 k-points) and 59 s (768 k-points) on 16 vCPUs (AMD EPYC)."]}}